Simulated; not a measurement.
{"formula": "LaBiScO2", "space_group": "Cmcm", "property": "Bader charges", "method": {"name": "r²SCAN, with Bader's analysis of the density", "program": "our DFT code", "known_error": "In our tests on over 100 crystals, our DFT code's and VASP's mean charges of an element differed by 0.01 e in the median, and by about 0.3 e at most, in perchlorates, where our DFT code's match a calculation with all the electrons."}, "notes": ["A Bader charge is not an oxidation state: in a salt it's usually smaller, and in an alloy it also counts how the atoms share the space.", "Our own script averages the atoms' charges, and gives any maximum of the density on a bond between two like atoms of a non-metal or metalloid to those atoms.", "Electrons between the atoms, as in an electride, count as an atom's unless the density has a maximum there.", "The values leave out spin–orbit coupling."], "values": {"mean_charges_e": {"La": 1.94, "Bi": -1.16, "Sc": 1.97, "O": -1.37}, "mean_basin_volumes_Å3": {"La": 20.0, "Bi": 45.1, "Sc": 11.0, "O": 13.4}}, "structure": {"cell": {"a": 5.533, "b": 13.656, "c": 5.449}, "sites": [["La", "4c", 0, 0.0949, 0.25], ["Bi", "4c", 0, 0.75, 0.25], ["Sc", "4c", 0, 0.4361, 0.25], ["O", "8e", 0.266, 0, 0]], "relaxed_in": "r²SCAN", "starting_structure": "a calculated one from the Alexandria database"}, "ground_state": {"method": "r²SCAN", "program": "our DFT code", "energy_above_hull_meV_per_atom": 103, "magnetic_order": "none"}, "run_times": {"this_property": ["Our DFT code, r²SCAN single point with Bader charges (10 atoms, 480 k-points): 41 s on 4 vCPUs (Intel Xeon)."]}}